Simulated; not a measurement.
{"formula": "MnF5", "space_group": "P2_1", "property": "Bader charges", "method": {"name": "r²SCAN+U+rVV10 (U = 1.7 eV on Mn), with Bader's analysis of the density", "program": "our DFT code", "known_error": "In our tests on over 100 crystals, our DFT code's and VASP's mean charges of an element differed by 0.01 e in the median, and by about 0.3 e at most, in perchlorates, where our DFT code's match a calculation with all the electrons."}, "notes": ["Sites are numbered by element in the order of the structure's list, and are given only where an element's atoms differ by 0.05 e or more.", "A Bader charge is not an oxidation state: in a salt it's usually smaller, and in an alloy it also counts how the atoms share the space.", "Our own script averages the atoms' charges, and gives any maximum of the density on a bond between two like atoms of a non-metal or metalloid to those atoms.", "The remaining notes are on the crystal's structure and ground state.", "In our tests on five chlorides and bromides, the gap in r²SCAN with a U was up to 1.5 eV too narrow. We have tested no fluoride, whose gap may be several eV too narrow.", "r²SCAN+U+rVV10 can choose the wrong magnetic order, or give one to a crystal that really has none."], "caution": "The crystal's structure or ground state is in some doubt; see the notes after the results.", "values": {"mean_charges_e": {"Mn": 2.35, "F": -0.47}, "charges_of_unlike_sites_e": {"F1": -0.43, "F2": -0.41, "F3": -0.41, "F4": -0.63, "F5": -0.45, "F6": -0.47, "F7": -0.62, "F8": -0.43, "F9": -0.41, "F10": -0.43}, "mean_basin_volumes_Å3": {"Mn": 5.9, "F": 13.4}}, "structure": {"cell": {"a": 5.141, "b": 8.569, "c": 6.695, "beta": 95.6}, "sites": [["Mn", "2a", 0.1606, 0, 0.0555], ["Mn", "2a", 0.2911, 0.4076, 0.5866], ["F", "2a", 0.1512, 0.136, 0.2424], ["F", "2a", 0.1972, 0.8299, 0.9259], ["F", "2a", 0.0488, 0.5876, 0.1197], ["F", "2a", 0.1304, 0.4017, 0.8381], ["F", "2a", -0.011, 0.42, 0.4569], ["F", "2a", 0.43, 0.084, 0.9693], ["F", "2a", 0.377, 0.8863, 0.2601], ["F", "2a", 0.5586, 0.9089, 0.6278], ["F", "2a", 0.2839, 0.2092, 0.615], ["F", "2a", 0.3244, 0.6029, 0.6373]], "relaxed_in": "r²SCAN+U+rVV10 (U = 1.7 eV on Mn)", "starting_structure": "a guess, made by putting other elements into another crystal's structure, and relaxing or resizing it with learned potentials"}, "ground_state": {"method": "r²SCAN+U+rVV10", "program": "our DFT code", "energy_above_hull_meV_per_atom": 62, "magnetic_order": "ferromagnetic"}, "notes_on_the_results": {"notes": ["The remaining notes are on the crystal's structure and ground state.", "The crystal's relaxation moved far from the starting structure."]}, "run_times": {"this_property": ["Our DFT code, r²SCAN+U+rVV10 single point with Bader charges (24 atoms, 144 k-points, spin-polarised): 82 s on 16 vCPUs (AMD EPYC)."]}}